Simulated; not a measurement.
{"formula": "Ba8Ge2Si", "space_group": "C2/m", "property": "relaxed structure and formation energy", "method": {"name": "r²SCAN", "program": "dft", "known_error": "On alloys and other crystals with few anions or none in our tests, it missed measured formation enthalpies by 0.05 eV per atom and volumes by 1.5% on average. Its competing phases and elements may have used any of our builds. Put on one zero, their energies agreed within 0.13 meV per atom in nine of ten, but about one magnetic run in fifty ended in another state."}, "notes": ["A learned potential took the relaxation's first steps, and DFT finished it. No distortion of lower symmetry was looked for, except any that an order of spins or orbitals brings, so the crystal may be unstable against one.", "The hull is built from a list of measured and predicted phases of these elements, in the same method. Most of those were relaxed by a learned potential and then loosely by DFT, which in a few left the potential's cell as it was.", "A label such as Ba1 counts that element's sites, in the structure's order.", "The formation energy is relative to bcc Ba, diamond Ge and diamond Si.", "Our list of phases has no other structure of this formula, so none was compared.", "Its gap is called direct or indirect in the zone of the magnetic cell, which is twice as large as the crystal's primitive cell and folds its bands.", "r²SCAN can choose the wrong magnetic order, or give one to a crystal that really has none."], "caution": "Some of these results are doubtful; see the notes after them.", "structure": {"cell": {"a": 21.505, "b": 5.648, "c": 7.847, "beta": 101.67}, "sites": [["Ba", "4i", 0.0888, 0, 0.4133], ["Ba", "4i", 0.1614, 0, 0.9593], ["Ba", "4i", 0.2833, 0, 0.6758], ["Ba", "4i", 0.4616, 0, 0.1965], ["Ge", "4i", 0.3055, 0, 0.2675], ["Si", "2a", 0, 0, 0]], "relaxed_in": "r²SCAN", "before_relaxation": {"source": "a calculated one from the Alexandria database", "space_group": "C2/m", "cell": {"a": 21.636, "b": 5.644, "c": 7.915, "beta": 103.01}, "sites": [["Ba", "4i", 0.0886, 0, 0.4206], ["Ba", "4i", 0.1629, 0, 0.9591], ["Ba", "4i", 0.286, 0, 0.675], ["Ba", "4i", 0.4616, 0, 0.1947], ["Ge", "4i", 0.3078, 0, 0.2707], ["Si", "2a", 0, 0, 0]]}}, "values": {"formation_energy_eV_per_atom": -0.393, "energy_above_hull_meV_per_atom": 78, "cohesive_energy_eV_per_atom": 3.0, "band_gap_eV": 0.11, "gap_is_direct": false, "least_direct_gap_eV": 0.13, "density_g_per_cm3": 4.53, "volume_Å3_per_atom": 42.42, "magnetic_order": "antiferromagnetic", "kind_of_order_is_decided_in_this_method": true, "net_moment_μB_per_formula_unit": 0.0, "dimensions_of_bonding": 3, "is_polar": false, "nearest_neighbours_Å": {"Ba–Ge": 3.33, "Ba–Si": 3.4}, "neighbours": {"Ba1": "1 Si at 3.41 Å, 8 Ba at 4.06 to 4.30 Å and 2 Ge at 4.14 Å", "Ba2": "3 Ge (2 at 3.49 and 1 at 3.52 Å), 1 Si at 3.55 Å and 7 Ba at 3.77 to 4.25 Å", "Ba3": "3 Ge (1 at 3.33 and 2 at 3.49 Å) and 8 Ba at 3.77 to 4.27 Å", "Ba4": "2 Si at 3.40 Å, 1 Ge at 3.51 Å and 5 Ba (1 at 3.78, 2 at 3.89 and 2 at 4.06 Å)", "Ge": "9 Ba (7 at 3.33 to 3.52 and 2 at 4.14 Å) [1 more Ba at 4.57 Å]", "Si": "8 Ba (4 at 3.40, 2 at 3.41 and 2 at 3.55 Å) [cube]"}, "lowest_mixture_of_other_formulas": [{"formula": "Ba2Ge", "space_group": "Pnma", "share_of_atoms": 0.545, "formation_energy_eV_per_atom": -0.64, "structure_is_from": "the Materials Project"}, {"formula": "Ba2Si", "space_group": "Pnma", "share_of_atoms": 0.273, "formation_energy_eV_per_atom": -0.448, "structure_is_from": "the Materials Project"}, {"formula": "Ba", "share_of_atoms": 0.182}], "energy_above_that_mixture_meV_per_atom": 78}, "notes_on_the_results": {"notes": ["In its magnetic order, a distortion shifts atoms by up to 0.01 Å, which is averaged out in the structure that is given.", "In r²SCAN, a gap as narrow as this crystal's is often half the real one, or less."]}, "run_times": {"relaxation_and_ground_state": ["The learned potential PET-MAD, first guess at the structure, which DFT may not use (11 atoms): 12 s on 4 vCPUs (AMD EPYC).", "r²SCAN single point, 2 runs (11 atoms): 16 s (80 k-points, light settings) and 19 s (24 k-points, spin-polarised) on 4 vCPUs (AMD EPYC).", "r²SCAN single point, 16 runs (spin-polarised, light settings): from 9 s (11 atoms, 80 k-points) to 49 s (22 atoms, 50 k-points) on 16 vCPUs (AMD EPYC), summing to 6.9 min.", "r²SCAN relaxation, 7 runs (spin-polarised): from 27 s (11 atoms, 200 k-points, 2 steps) to 1.8 min (22 atoms, 120 k-points, 2 steps) on 16 vCPUs (AMD EPYC), summing to 7.7 min.", "r²SCAN single point with band energies, 3 runs (22 atoms, 120 k-points, spin-polarised): from 2.1 min (bands at 30 k-points) to 3.1 min (bands at 54 k-points) on 16 vCPUs (AMD EPYC), summing to 8.0 min.", "Together these used 6.1 vCPU-hours."]}}